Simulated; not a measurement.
{"material": "amorphous SiO₂/largely crystalline HfO₂ with an oxide layer of 50% Ba and 50% Po", "family": "dipole layers between amorphous silica and largely crystalline hafnia", "design": {"dopant": "Ba", "codopant": "Po", "share": 50}, "added_cations_1e14_per_cm2": {"Ba": 3.63, "Po": 3.63}, "method": "Learned potentials made this structure. NEP89 quenched the two films, and PET-MAD relaxed them, and then, with every mass set to 25 u, melted the middle of the stack at 5000 K, held it at 3200 K for 4.5 ps, cooled it to 1400 K in 9 ps and then to 100 K, and relaxed it. r²SCAN at 500 eV (PAW, Γ point, dipole correction) then relaxed it for up to 12 steps, towards 0.12 eV/Å. Atoms tagged 0 stayed where the potentials put them, and those tagged 2 moved as one body. The undoped stacks' and crystalline oxides' values were calculated beforehand in the DFT code, with the same PAW files. A threshold shift is the vacuum step of a blank, which is the same stack with a layer of HfO₂, less this stack's.", "check_against_measurements": "This method missed its check: for six elements, differences between mean shifts were 0.32 V off, where 0.25 was allowed and predicting no change gives 0.44. That supports a large change's direction, and not its size. The other quantities are unchecked. No measured shift was compared for Ba. No measured shift was compared for Po.", "limits": "There is no silicon channel, gate metal or fixed charge, and the layer was put at the interface by hand. The potentials have no explicit long-range electrostatics. PET-MAD's energies favour large dipoles more than r²SCAN's do, so it probably exaggerates differences between layers. The slab's free faces can set its gap. The melt's height is fixed by an assumed volume for each oxide, which the added thickness mostly repeats.", "note": "This is one small glass. Its step scatters from glass to glass by 0.6 to 1.2 V, depending on the layer, so only the mean of many is a prediction. A state's shares are as the DFT code divides it among the atoms, and another division would give other shares.", "zero_of_the_shifts": "The blank only adds HfO₂ to HfO₂, which should shift nothing, yet its vacuum step lies 0.26 ± 0.05 V from that of the stack with no layer, for an unknown cause. So the zero of these shifts is unsure by about that much, and those from the blank were mostly more negative than the measured ones.", "threshold_shift_of_all_cells_V": {"mean": -1.152, "standard_error": 0.073, "cells": 127, "mean_from_the_stack_with_no_layer": -0.888}, "r2SCAN": {"vacuum_step_hafnia_less_silica_eV": -0.558, "slab_gap_eV": 2.76, "highest_filled_state_shares": {"O": 0.95, "Si": 0.0, "Hf": 0.04, "Ba": 0.0, "Po": 0.0}, "lowest_empty_state_shares": {"O": 0.49, "Si": 0.02, "Hf": 0.01, "Ba": 0.04, "Po": 0.44}, "threshold_shift_V": -1.05, "largest_force_left_eV_per_angstrom": 0.103, "dopants": {"Ba": {"effective_coordination_number": 5.26, "oxygen_bond_angstrom": 2.682, "share_of_its_oxygens_on_Si": 0.4, "share_of_its_oxygens_on_Hf": 0.5}, "Po": {"effective_coordination_number": 3.54, "oxygen_bond_angstrom": 2.066, "share_of_its_oxygens_on_Si": 0.67, "share_of_its_oxygens_on_Hf": 0.2}}, "Si_O_Si_bridges": 42, "oxygens_on_one_Si": 12, "O_O_bonds": 0}, "structure_from_the_learned_potentials": {"cell_angstrom": [10.5, 10.5, 30.0], "elements": "O O O Si O Si O Si O O O Si Si O Si O Si O O Si O O O Si Si O O O Si Si O Si O Si O Si O Si O Si O O Si O Si O O O O Si O O O O O O O O O O Si O Si O Si O O O O O Si O Hf Hf O Hf O O O O O O Hf O Hf Hf O Hf O Hf O O O O O Hf Hf Hf O O Hf O Hf O O O O Hf Hf O O O Hf O O O Hf O O Hf O O O Hf O O O O O O Hf O Hf O O O Hf O O Hf O O Hf O O O O Ba O Po O Ba O Ba Po O Po Po O Ba O O O O", "tags": "11101001101000111110100100000011100101010110010010110101001111001000111022211212212212111122111211121212112121212212112221222121211121221212122111111111111111111111", "positions_angstrom": [[2.626, 6.008, 10.197], [10.262, 6.37, 14.184], [4.793, 0.322, 10.087], [3.048, 6.274, 8.656], [8.217, 9.415, 11.43], [3.704, 4.766, 6.19], [3.866, 1.414, 7.701], [5.628, 8.58, 13.993], [3.375, 0.613, 12.196], [5.513, 8.206, 5.576], [9.191, 3.375, 13.456], [8.765, 9.824, 6.508], [5.03, 0.634, 8.518], [2.208, 0.648, 5.752], [4.777, 1.089, 11.516], [7.819, 6.804, 11.47], [5.632, 7.235, 9.158], [5.981, 8.432, 12.4], [8.408, 1.399, 10.067], [8.962, 6.721, 6.7], [3.86, 4.803, 12.236], [8.94, 5.704, 7.979], [10.147, 10.12, 5.664], [1.168, 5.797, 13.759], [7.987, 1.631, 8.495], [7.657, 6.452, 5.729], [0.04, 3.918, 9.137], [5.44, 9.821, 7.626], [5.764, 9.775, 6.019], [8.961, 4.293, 8.776], [4.138, 9.192, 14.024], [7.121, 8.282, 11.293], [1.192, 1.518, 9.156], [3.611, 1.467, 6.101], [2.461, 5.691, 5.588], [5.118, 3.766, 12.455], [8.666, 0.412, 7.698], [10.085, 2.206, 12.917], [1.766, 6.825, 7.834], [1.095, 10.395, 9.286], [6.324, 6.992, 7.773], [8.083, 4.48, 10.123], [2.505, 4.835, 11.299], [6.371, 1.542, 8.568], [6.106, 6.777, 6.168], [9.302, 0.788, 12.524], [8.414, 3.063, 7.846], [5.112, 5.533, 5.765], [2.282, 9.641, 10.053], [1.471, 6.856, 6.225], [6.4, 8.444, 9.872], [10.26, 10.092, 10.15], [4.819, 0.511, 5.424], [5.974, 0.783, 12.602], [8.879, 8.308, 7.105], [5.812, 5.9, 10.081], [3.632, 4.993, 7.811], [3.628, 3.132, 5.778], [1.922, 4.949, 14.961], [0.22, 2.49, 11.434], [9.068, 0.246, 11.011], [6.501, 4.625, 12.252], [1.202, 9.896, 6.171], [1.726, 8.403, 5.691], [7.094, 5.422, 10.967], [1.096, 9.805, 7.775], [4.09, 7.516, 8.854], [7.354, 10.024, 5.692], [2.432, 6.956, 13.564], [2.33, 3.501, 10.421], [0.9, 2.842, 10.034], [10.402, 6.494, 5.958], [4.22, 9.394, 24.142], [9.477, 9.39, 24.154], [5.367, 0.642, 24.576], [2.528, 9.463, 20.298], [6.872, 3.97, 20.983], [0.441, 2.39, 22.758], [9.538, 0.894, 19.898], [5.692, 5.893, 22.757], [5.363, 4.144, 24.571], [7.767, 5.788, 19.111], [4.216, 5.891, 24.141], [8.223, 2.39, 22.571], [7.566, 1.221, 17.389], [1.558, 0.642, 23.04], [2.073, 4.034, 20.982], [4.424, 6.8, 17.975], [5.456, 5.154, 17.354], [2.443, 5.812, 20.24], [0.444, 9.391, 22.759], [8.218, 5.893, 22.57], [4.421, 3.133, 19.328], [9.512, 1.341, 17.128], [1.201, 9.48, 12.929], [1.553, 7.64, 23.036], [5.514, 9.768, 19.036], [3.006, 2.224, 20.417], [7.786, 9.901, 18.433], [2.927, 0.646, 24.515], [7.81, 7.662, 18.26], [0.12, 7.636, 24.569], [5.928, 4.419, 19.255], [5.363, 7.642, 24.573], [4.912, 2.684, 11.273], [1.714, 2.368, 18.916], [8.181, 0.642, 24.533], [9.28, 5.791, 20.479], [4.218, 2.391, 24.144], [7.339, 2.755, 18.65], [2.966, 5.888, 22.553], [1.904, 7.654, 20.97], [1.554, 4.14, 23.037], [2.972, 9.402, 22.554], [6.627, 9.659, 14.714], [5.698, 9.394, 22.762], [8.293, 2.454, 20.475], [2.654, 5.758, 18.248], [2.923, 4.143, 24.51], [9.475, 2.387, 24.154], [0.438, 5.888, 22.754], [0.485, 5.934, 19.618], [8.178, 7.642, 24.527], [6.808, 4.142, 23.053], [0.12, 4.138, 24.572], [5.824, 7.08, 14.558], [2.97, 2.389, 22.553], [1.684, 0.68, 20.988], [2.924, 7.644, 24.505], [1.21, 9.609, 18.791], [8.438, 9.713, 20.446], [4.642, 5.891, 19.861], [9.472, 5.888, 24.153], [9.21, 7.927, 19.854], [8.177, 4.141, 24.527], [8.227, 9.399, 22.571], [0.559, 0.912, 18.252], [0.124, 0.639, 24.574], [6.691, 8.603, 20.307], [6.812, 0.643, 23.057], [7.073, 0.72, 20.929], [5.697, 2.392, 22.763], [6.808, 7.643, 23.054], [4.092, 0.366, 20.076], [9.602, 3.879, 20.629], [8.771, 7.346, 16.646], [0.692, 1.788, 14.051], [0.816, 7.38, 17.238], [5.118, 3.206, 13.965], [3.886, 6.02, 14.729], [7.182, 1.864, 15.475], [9.214, 8.764, 14.171], [3.432, 7.255, 16.221], [3.064, 3.414, 17.014], [1.816, 0.259, 14.831], [5.952, 8.114, 17.703], [5.543, 1.036, 14.648], [2.877, 9.062, 11.98], [1.873, 1.208, 16.644], [8.053, 4.817, 14.954], [0.516, 9.542, 15.68], [5.619, 0.534, 17.458], [3.847, 8.52, 19.044], [1.247, 5.071, 12.286]]}, "structure_after_r2SCAN": {"cell_angstrom": [10.5, 10.5, 30.0], "elements": "O O O Si O Si O Si O O O Si Si O Si O Si O O Si O O O Si Si O O O Si Si O Si O Si O Si O Si O Si O O Si O Si O O O O Si O O O O O O O O O O Si O Si O Si O O O O O Si O Hf Hf O Hf O O O O O O Hf O Hf Hf O Hf O Hf O O O O O Hf Hf Hf O O Hf O Hf O O O O Hf Hf O O O Hf O O O Hf O O Hf O O O Hf O O O O O O Hf O Hf O O O Hf O O Hf O O Hf O O O O Ba O Po O Ba O Ba Po O Po Po O Ba O O O O", "tags": "11101001101000111110100100000011100101010110010010110101001111001000111022211212212212111122111211121212112121212212112221222121211121221212122111111111111111111111", "positions_angstrom": [[2.605, 6.021, 10.188], [10.202, 6.45, 14.061], [4.808, 0.344, 10.094], [3.048, 6.274, 8.656], [8.235, 9.431, 11.397], [3.704, 4.766, 6.19], [3.866, 1.414, 7.701], [5.602, 8.629, 13.964], [3.39, 0.696, 12.195], [5.513, 8.206, 5.576], [9.174, 3.447, 13.366], [8.765, 9.824, 6.508], [5.03, 0.634, 8.518], [2.208, 0.648, 5.752], [4.804, 1.14, 11.515], [7.813, 6.82, 11.454], [5.63, 7.241, 9.156], [6.0, 8.479, 12.384], [8.415, 1.416, 10.06], [8.962, 6.721, 6.7], [3.837, 4.844, 12.221], [8.94, 5.704, 7.979], [10.147, 10.12, 5.664], [1.118, 5.866, 13.692], [7.987, 1.631, 8.495], [7.657, 6.452, 5.729], [0.04, 3.918, 9.137], [5.44, 9.821, 7.626], [5.764, 9.775, 6.019], [8.961, 4.293, 8.776], [4.112, 9.232, 13.974], [7.13, 8.306, 11.274], [1.199, 1.542, 9.117], [3.611, 1.467, 6.101], [2.461, 5.691, 5.588], [5.09, 3.809, 12.453], [8.666, 0.412, 7.698], [10.065, 2.251, 12.89], [1.766, 6.825, 7.834], [1.106, 10.423, 9.272], [6.324, 6.992, 7.773], [8.076, 4.488, 10.12], [2.485, 4.849, 11.287], [6.371, 1.542, 8.568], [6.106, 6.777, 6.168], [9.286, 0.822, 12.521], [8.414, 3.063, 7.846], [5.112, 5.533, 5.765], [2.308, 9.698, 10.033], [1.471, 6.856, 6.225], [6.398, 8.454, 9.858], [10.277, 10.122, 10.147], [4.819, 0.511, 5.424], [5.988, 0.83, 12.601], [8.879, 8.308, 7.105], [5.808, 5.906, 10.074], [3.632, 4.993, 7.811], [3.628, 3.132, 5.778], [1.852, 5.05, 14.92], [0.226, 2.464, 11.404], [9.082, 0.272, 11.007], [6.482, 4.665, 12.261], [1.202, 9.896, 6.171], [1.726, 8.403, 5.691], [7.088, 5.434, 10.964], [1.096, 9.805, 7.775], [4.09, 7.516, 8.854], [7.354, 10.024, 5.692], [2.382, 7.016, 13.463], [2.336, 3.506, 10.416], [0.91, 2.848, 10.018], [10.402, 6.494, 5.958], [4.128, 9.61, 24.06], [9.385, 9.605, 24.072], [5.275, 0.857, 24.494], [2.46, 9.671, 20.226], [6.771, 4.184, 20.887], [0.349, 2.605, 22.675], [9.408, 1.096, 19.794], [5.601, 6.108, 22.675], [5.271, 4.359, 24.489], [7.651, 5.98, 19.013], [4.124, 6.106, 24.059], [8.131, 2.605, 22.489], [7.549, 1.408, 17.313], [1.466, 0.857, 22.957], [1.982, 4.241, 20.897], [4.31, 6.98, 17.895], [5.306, 5.324, 17.24], [2.339, 6.019, 20.176], [0.352, 9.606, 22.676], [8.126, 6.108, 22.488], [4.339, 3.326, 19.247], [9.484, 1.511, 17.039], [1.187, 9.592, 12.876], [1.461, 7.855, 22.953], [5.397, 9.966, 18.881], [2.913, 2.443, 20.345], [7.683, 10.086, 18.321], [2.835, 0.861, 24.432], [7.701, 7.846, 18.152], [0.028, 7.851, 24.487], [5.839, 4.614, 19.149], [5.271, 7.857, 24.49], [4.933, 2.734, 11.256], [1.623, 2.604, 18.84], [8.089, 0.857, 24.45], [9.154, 5.986, 20.416], [4.126, 2.606, 24.062], [7.261, 2.964, 18.535], [2.874, 6.103, 22.47], [1.831, 7.87, 20.885], [1.462, 4.355, 22.954], [2.88, 9.617, 22.472], [6.595, 9.703, 14.703], [5.606, 9.61, 22.68], [8.18, 2.669, 20.4], [2.542, 5.953, 18.181], [2.831, 4.358, 24.428], [9.383, 2.602, 24.071], [0.346, 6.104, 22.671], [0.374, 6.154, 19.587], [8.086, 7.857, 24.445], [6.716, 4.357, 22.971], [0.028, 4.354, 24.489], [5.76, 7.115, 14.514], [2.878, 2.604, 22.471], [1.595, 0.894, 20.885], [2.832, 7.859, 24.422], [1.109, 9.798, 18.744], [8.304, 9.913, 20.361], [4.559, 6.094, 19.757], [9.38, 6.103, 24.07], [9.064, 8.123, 19.761], [8.085, 4.356, 24.445], [8.135, 9.614, 22.489], [0.48, 1.113, 18.253], [0.032, 0.854, 24.492], [6.551, 8.837, 20.184], [6.72, 0.858, 22.974], [6.976, 0.938, 20.844], [5.605, 2.607, 22.681], [6.716, 7.858, 22.972], [4.005, 0.578, 19.941], [9.498, 4.085, 20.544], [8.683, 7.504, 16.554], [0.68, 1.872, 14.03], [0.708, 7.589, 17.272], [5.044, 3.245, 13.956], [3.796, 6.146, 14.698], [7.204, 1.95, 15.36], [9.185, 8.842, 14.119], [3.312, 7.411, 16.118], [2.976, 3.568, 16.95], [1.766, 0.358, 14.841], [5.849, 8.28, 17.579], [5.564, 1.074, 14.65], [2.856, 9.183, 11.967], [1.834, 1.3, 16.632], [8.033, 4.946, 14.835], [0.45, 9.648, 15.624], [5.566, 0.725, 17.26], [3.734, 8.731, 18.911], [1.214, 5.079, 12.252]]}, "run_times": ["melt and quench of 2 cells with the learned potential PET-MAD, 64 runs (164 atoms): 2,503 to 6,316 s each on 4 vCPUs (AMD EPYC, Intel Xeon).", "r²SCAN relaxation, 127 runs (164 atoms): 469 to 2,619 s each on 16 vCPUs (AMD EPYC, Intel Xeon).", "HSE06 single point, 4 runs (164 atoms): 750 to 1,124 s each on 16 vCPUs (AMD EPYC, Intel Xeon)."]}